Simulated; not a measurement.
{"formula": "YMg2", "space_group": "P6_3/mmc", "property": "surface energy and work function", "of": {"face": "(0 0 0 1)", "terminations": ["half a plane of Y, with Mg at 0.64 Å beneath it as cut", "half a plane of Y, with 3 Mg at 1.82 Å beneath it as cut"]}, "method": {"name": "r²SCAN on a slab", "program": "dft", "known_error": "In our r²SCAN tests, work functions were 0.2 eV too low on average and up to 0.7 (37 faces of 16 crystals), and five elements' mean surface energies within 21% of measurement; compounds' are untested."}, "notes": ["The surface stress is rough: in our test on one face of a metal, it went from 0.8 to 1.9 N/m with the mesh and the thickness.", "The cut leaves half of one plane on each side, and a face that ends in a whole plane can have very different values.", "The cut breaks 28.4 Y–Mg (3.53 to 3.55 Å), 9.5 Mg–Mg (3.05 Å) and 6.3 Y–Y (3.65 to 3.72 Å) bonds per nm², for the two new faces together.", "The slab's two sides differ, so its energy and stress are their means, and any pair of numbers is in the order of the terminations.", "The slab is bare and stoichiometric. A learned potential (PET-OMat) chose its cut and starting positions, from which r²SCAN relaxed it, with its middle held. A reconstruction may have been missed, and no other thickness was tried."], "structure": {"cell": {"a": 6.051, "c": 9.866}, "sites": [["Y", "4f", "1/3", "2/3", 0.0652], ["Mg", "2a", 0, 0, 0], ["Mg", "6h", 0.8291, 0.6582, 0.25]], "relaxed_in": "r²SCAN", "starting_structure": "a measured one from the Crystallography Open Database", "slab": {"atoms": 48, "thickness_A": 19.7, "surface_cell": {"a": 6.05, "b": 10.48, "gamma": 90.0}}}, "values": {"mean_surface_energy_J_per_m2": 1.09, "work_function_eV": [3.44, 3.04], "mean_tensile_surface_stress_averaged_over_directions_N_per_m": 0.5, "outer_atoms_move_out_from_slab_middle_A": [{"Y": -0.27}, {"Y": -0.34}]}, "ground_state": {"method": "r²SCAN", "program": "dft", "energy_above_hull_meV_per_atom": 0, "magnetic_order": "none"}, "notes_on_the_results": {"notes": ["Another cut of this face gives 1.01 J/m², as the mean of its two sides."]}, "run_times": {"this_property": ["The learned potential PET-OMat, first guess at the structure, which DFT may not use (12 atoms): 8 s on 4 vCPUs (AMD EPYC).", "The learned potential PET-OMat, screening and relaxations of candidate slabs, 3 runs (at most 112 atoms): from 57 s (1 face) to 2.9 min (12 faces) on 16 vCPUs (AMD EPYC), summing to 5.1 min.", "r²SCAN relaxation in a fixed cell, 6 runs (cell with vacuum): from 22 s (24 atoms, 36 k-points, 4 steps) to 3.1 min (72 atoms, 12 k-points, 6 steps) on 16 vCPUs (AMD EPYC), summing to 8.6 min.", "r²SCAN single point, 10 runs: from 22 s (24 atoms, 81 k-points, cell with vacuum) to 1.8 min (36 atoms, 45 k-points, cell with vacuum) on 16 vCPUs (AMD EPYC), summing to 9.7 min.", "r²SCAN single point (12 atoms, 567 k-points): 13 s on 4 vCPUs (AMD EPYC).", "Together these used 6.3 vCPU-hours.", "These runs were for 6 cuts of its faces together."]}}